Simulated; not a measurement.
{"title": "A matched pair for the selective deposition of SiGe or Ge: GeH₄, with no inhibitor, on bare Si and on HfO₂", "precursor": "GeH₄ [germane]", "series": ["Selective deposition: each precursor, with no inhibitor, on two surfaces. The first is bare Si(100), with buckled dimers (p(2×2)), and the second is amorphous HfO₂ with 6.7 OH per nm²", "Selective deposition: GeH₄ [germane], with no inhibitor, on two surfaces. The first is bare Si(100), with buckled dimers (p(2×2)), and the second is each member in turn"], "method": "Plane-wave PAW DFT, on periodic slabs. Learned potentials quenched any glass and proposed the poses and paths, and r²SCAN+rVV10 refined the lowest, so it gives the structures, bond lengths and charges. The other functionals' energies are single points on those structures, with hybrids only where the slab has a gap. A lower pose or path may exist, and only a few sorts of first reaction were searched.", "known_errors": "Such calculations failed our test of whether they predict a measured selectivity. A kinetic rule, which we fixed beforehand, turned their energies into a call of growth on one surface, on the other, or with no selectivity. It was right for 22 of 50 published cases (44%), where always saying “no selectivity” is right for 25. Of the 25 selective cases it got 6 and had 3 backwards, and it called 9 of the other 25 selective. Where all the functionals agreed it was right for 19 of 38. On 24 further cases it got 11, as does that same guess. This tests the slabs, the energies and that rule together, and says nothing of any one energy's accuracy. The simpler comparisons of rates that are given here weren't tested themselves, and neither they nor the methods' agreement should be read as a forecast of whether or where a film grows. Each surface is one small, ideal patch, which is taken to stay as it is. A rate is that of the most reactive site that was found, however scarce, so a face with few such sites can seem as reactive as one with many. Steps, grain boundaries, dirt, later reactions, the precursor's decomposition in the gas and the growth of nuclei are left out, so a ratio of first steps' rates isn't a film's selectivity. This method's transition states missed our check against measurements: r²SCAN+rVV10 put 18 of 19, mostly of small molecules on silicon and metals, lower against the gas than experiments do, and was off by 0.38 eV on average (76% of their mean size, or 3.7 decades in a rate at 250 °C), and rev-vdW-DF2 by 0.30 eV (59%). A second check judged r²SCAN+rVV10's mean errors by pass marks that we fixed beforehand. Its measurements are mostly of small molecules, and its desorptions mostly of weakly bound ones, near 200 K. The 55 free-energy barriers to desorption from metals were 22% off, mostly too high, which passes, but is no better than guessing one value for all (rev-vdW-DF2 was 30% off, mostly too low, and misses). Without Au and Ag r²SCAN+rVV10's error is 32%, which would miss. The 31 on bare oxides and graphite were 18% off, which passes (rev-vdW-DF2 was 29% off, and misses). The 20 prefactors of desorption were 1.5 decades off, mostly too high, which only just passes, but is no better than guessing one value for all. The 16 free-energy barriers to a first reaction on metals were 26% off, mostly too low, which misses (rev-vdW-DF2 was 26% off, mostly too low, and misses). The 14 free-energy barriers to a layer's decomposition on metals were 51% off, mostly too high, which misses, and is no better than guessing one value for all (rev-vdW-DF2 was 50% off, and misses). The worst was four times too high, in a perfect layer that left its fragments no free site, and 3 more layers gave no value. The 10 chances that a precursor reacts at a collision were 4.2 decades off, too high in 8, which misses, and is no better than guessing one value for all (rev-vdW-DF2 was 4.0 decades off, too high in 8, and misses). About half of those references are our estimates from the dose that saturates a face, whereas the calculation is for its best site. The 12 chances that H₂ or CH₄ reacts at a collision with a metal were 1.6 decades off, too high in 12, which passes (rev-vdW-DF2 was 1.0 decades off, too high in 10, and passes). The 43 full layers' densities were 27% off, which misses. On metals the outcome was right for 42 of 43 molecules that react on heating, and 18 of 27 that leave whole, which misses. Another 5 of its slowest cases hadn't ended. No rate was checked for a precursor of Mo, Ru or Hf, on a native oxide, or for any precursor on a layer.", "definitions": "Energies are electronic ones, in eV, with no zero-point term. A binding energy, a top and a reaction energy count from the surface and the molecule apart, and are negative where they lie lower. A reaction's top is its highest saddle, or what stands in for one, and its products may lie higher still. Its barrier is that top above the whole molecule's bound state, as it's given. No barrier was searched between that state and the gas or a path's start, so the desorption barrier is taken as the binding's size. A reaction's values are those of the site where its path was followed, and its product may lie lower at another. A table of the fastest reaction's rates takes each method's own fastest at each temperature. A star marks what is bound to the surface, and ·H a molecule or ligand that has taken up a hydrogen.", "rates": {"about": "Rates are by transition-state theory, from each named method's energies on r²SCAN+rVV10's structures, with a value for each temperature. The spread is the range of the methods' logarithms. rev-vdW-DF2 and optB88-vdW are close kin, so their agreement shows little. Gases are ideal, with their translation, rigid rotation, symmetry number and spin. Calculated vibrations are r²SCAN+rVV10's harmonic ones, of the whole molecule and of the surface's light atoms that it engages. A small imaginary one counts as real, and any under 50 cm⁻¹ is raised to that. Estimated vibrations come from a rule of ours, which turns a gas's rigid motions into soft vibrations and is fitted to calculated ones, so their prefactors are only typical ones. On 919 calculated states, most of them outside that fit, it misses the free energy's thermal part by 12% on average (about 13-fold in a rate at 280 °C), and by far more with bulky ligands, so it's shifted to match a like calculated state where there is one. Every site is taken to cover 0.2 nm², to match the calculated one, to ignore its neighbours and to trap each molecule that strikes it while it's empty. Desorption follows from that by detailed balance. “At once” marks a constant over kT/h, about 10¹³ s⁻¹, where this theory fails and no spread is given. A reaction's rate is how fast an unreacted site is converted for good, if that were its only reaction. A product can fall back until its by-product leaves, or until a further step uses it up, which is assumed to take a second. Only the time that a site spends unreacted is counted, so a rate can exceed that step's. The rate includes the wait for a molecule, so it can't exceed the collisions, and methods that all reach that limit may still differ on the barrier. Tunnelling, other conformers and a weakly bound molecule's free gliding are left out, so the spread isn't the whole error. These are single steps on an ideal face, and not rates of growth.", "celsius": [400, 500, 600], "pressures_Pa": {"precursor": 10}}, "surfaces": {"bare Si": {"is": "bare Si(100), with buckled dimers (p(2×2))", "note": "The p(2×2) buckling stands in for the real face's closely related c(4×2).", "slab's_band_edges_from_the_vacuum_eV": {"r²SCAN+rVV10": {"highest_filled": -5.35, "lowest_empty": -4.9}, "HSE06-D3(BJ)": {"highest_filled": -5.51, "lowest_empty": -4.7}}}, "HfO₂": {"is": "amorphous HfO₂ with 6.7 OH per nm²", "note": "This is one patch of 1.2 nm² of one glass, whose sites differ from each other and from other patches'.", "slab's_band_edges_from_the_vacuum_eV": {"r²SCAN+rVV10": {"highest_filled": -5.69, "lowest_empty": -1.4}, "HSE06-D3(BJ)": {"highest_filled": -6.39, "lowest_empty": -1.07}}}}, "precursor_on_the_clean_surfaces": {"bare Si": {"cell": "1.18 nm², 72 atoms before the gas, 2×2 k-points and 510 eV", "doubts": ["Scissions were searched for within a row of dimers. One across the trough between two rows is given only if a pose fell that way, and its top might be lower, as one molecule's was by 0.25 eV."], "whole_molecule": {"held_by": "one of its H, which bridges to the face's Si", "shortest_distances_Å": {"its H to the face's Si": 1.78}, "its_most_stretched_bond": "Ge–H, by 7%", "binding_energy_eV": {"r²SCAN+rVV10": -0.48, "rev-vdW-DF2": -0.42, "optB88-vdW": -0.48, "HSE06-D3(BJ)": -0.6, "spread": "0.18 eV (38%)"}, "vibrations": "calculated", "desorption": {"log10_prefactor_per_second_at_500_C": 14.4, "log10_rate_constant_per_second": {"r²SCAN+rVV10": [11.8, 12.2, 12.4], "rev-vdW-DF2": [12.2, 12.5, 12.7], "optB88-vdW": [11.9, 12.2, 12.4], "HSE06-D3(BJ)": [10.9, 11.4, 11.7], "spread": [1.3, 1.1, 1.0]}}}, "fastest_reaction_by_r²SCAN+rVV10_at_500_C": {"equation": "GeH₄ → GeH₃* + H* (one of its paths)", "sort": "scission of its Ge–H bond", "lengths_at_its_top_Å": {"Ge–H, parting": 1.81, "Ge–Si, forming": 2.97, "H–Si, forming": 1.6}, "barrier_eV": {"r²SCAN+rVV10": 0.35, "rev-vdW-DF2": 0.37, "optB88-vdW": 0.39, "HSE06-D3(BJ)": 0.4, "spread": "0.05 eV (14%)"}, "top_eV": {"r²SCAN+rVV10": -0.13, "rev-vdW-DF2": -0.06, "optB88-vdW": -0.09, "HSE06-D3(BJ)": -0.21, "spread": "0.15 eV (115%)"}, "reaction_energy_eV": {"r²SCAN+rVV10": -2.37, "rev-vdW-DF2": -2.14, "optB88-vdW": -2.23, "HSE06-D3(BJ)": -2.42, "spread": "0.28 eV (12%)"}, "vibrations": "calculated", "log10_prefactor_per_second_at_500_C": 12.4}, "log10_rate_of_the_fastest_reaction_per_site_per_second": {"r²SCAN+rVV10": [2.4, 2.3, 2.0], "rev-vdW-DF2": [1.8, 1.8, 0.9], "optB88-vdW": [2.1, 2.0, 1.4], "HSE06-D3(BJ)": [2.9, 2.8, 2.4], "spread": [1.1, 1.0, 1.5]}, "other_reactions": [{"equation": "GeH₄ → GeH₃* + H* (one of its paths)", "doubts": ["Some of these results are doubtful; see the notes after them."], "r²SCAN+rVV10": {"reaction_energy_eV": -2.2}, "notes_on_the_results": {"doubts": ["No path was found.", "Its reaction energy is that of a lower form of the product, to which no way was calculated."]}}]}, "HfO₂": {"cell": "1.19 nm², 105 atoms before the gas, 1×1 k-points and 540 eV", "whole_molecule": {"held_by": "no bond or hydrogen bond, going by distances", "shortest_distances_Å": {"its H to the face's Hf": 2.61}, "bader_charge_of_the_bound_molecule_e": 0.01, "binding_energy_eV": {"r²SCAN+rVV10": -0.41, "rev-vdW-DF2": -0.32, "optB88-vdW": -0.44, "HSE06-D3(BJ)": -0.52, "ωB97M-V": -0.46, "spread": "0.20 eV (49%)"}, "vibrations": "calculated", "desorption": {"log10_prefactor_per_second_at_500_C": 13.5, "log10_rate_constant_per_second": {"r²SCAN+rVV10": [11.7, 12.0, 12.1], "rev-vdW-DF2": [12.4, 12.6, 12.7], "optB88-vdW": [11.5, 11.7, 11.9], "HSE06-D3(BJ)": [10.8, 11.2, 11.4], "ωB97M-V": [11.3, 11.6, 11.8], "spread": [1.6, 1.4, 1.3]}}}, "fastest_reaction_by_r²SCAN+rVV10_at_500_C": {"equation": "O–H* + GeH₄ → O–GeH₃* + H₂", "sort": "exchange of its H with the face's O–H", "lengths_at_its_top_Å": {"O–H, parting": 0.96, "Ge–H, parting": 2.11, "H–H, forming": 2.14, "Ge–O, forming": 1.86}, "barrier_eV": {"r²SCAN+rVV10": 1.5, "rev-vdW-DF2": 1.51, "optB88-vdW": 1.52, "HSE06-D3(BJ)": 1.59, "ωB97M-V": 1.61, "spread": "0.11 eV (7%)"}, "top_eV": {"r²SCAN+rVV10": 1.09, "rev-vdW-DF2": 1.19, "optB88-vdW": 1.08, "HSE06-D3(BJ)": 1.06, "ωB97M-V": 1.15, "spread": "0.13 eV (12%)"}, "reaction_energy_with_the_by_product_in_the_gas_eV": {"r²SCAN+rVV10": 0.21, "rev-vdW-DF2": 0.17, "optB88-vdW": 0.03, "HSE06-D3(BJ)": 0.25, "ωB97M-V": 0.23, "spread": "0.22 eV (105%)"}, "desorption_barrier_of_the_by_product_eV": {"r²SCAN+rVV10": 0.09, "rev-vdW-DF2": 0.06, "optB88-vdW": 0.1, "HSE06-D3(BJ)": 0.11, "ωB97M-V": 0.12, "spread": "0.06 eV"}, "vibrations": "calculated", "log10_prefactor_per_second_at_500_C": 10.3}, "log10_rate_of_the_fastest_reaction_per_site_per_second": {"r²SCAN+rVV10": [-7.9, -6.8, -5.9], "rev-vdW-DF2": [-8.7, -7.5, -6.5], "optB88-vdW": [-7.9, -6.8, -5.9], "HSE06-D3(BJ)": [-7.7, -6.6, -5.8], "ωB97M-V": [-8.4, -7.2, -6.2], "spread": [1.0, 0.9, 0.7]}, "other_reactions": [{"equation": "GeH₄ → GeH₃* + H*, with the H going to the face's O", "r²SCAN+rVV10": {"top_eV": 0.46, "reaction_energy_eV": 0.33}, "notes_on_the_results": {"doubts": ["At 500 °C its product mostly falls back."]}}, {"equation": "GeH₄ → GeH₃* + H*", "doubts": ["Some of these results are doubtful; see the notes after them."], "r²SCAN+rVV10": {"top_eV": 0.97, "reaction_energy_eV": 0.96}, "notes_on_the_results": {"doubts": ["At 500 °C its product mostly falls back.", "Its product is only a shoulder just past the saddle, and no settled form of it was found."]}}]}}, "comparison": {"about": "These are calculated steps on ideal slabs, and no forecast of whether or where a film grows, even where the methods agree. A rule that we built on such steps called 22 of 50 published cases of selective deposition rightly (44%), where always saying “no selectivity” gets 25. What follows comes from the same states as the rates above. The precursor's uptake is how often an empty site gains it for at least a second. Where the bound molecule stays that long, every collision is assumed to count, less any that a calculated saddle before that state turns back. Otherwise it's the collisions times the chance of its likeliest reaction that leaves its central atom there. It has a range where a product can fall back or carry that atom off, or where the whole molecule, if it ignored its neighbours, would fill most sites but leaves within a second, as the further step that uses that state up takes a second or no time. Where r²SCAN+rVV10 has a by-product leave within that second, its calculated exit is the further step, and gives no range.", "log10_of_the_precursor's_uptake_on_bare Si_over_that_on_HfO₂": {"r²SCAN+rVV10": ["5.7 to 10.3", "5.2 to 9.2", "4.5 to 7.9"], "rev-vdW-DF2": ["5.7 to 10.5", "5.1 to 9.2", "3.8 to 7.4"], "optB88-vdW": ["5.6 to 10.0", "5.1 to 8.8", "4.1 to 7.3"], "HSE06-D3(BJ)": ["5.7 to 10.7", "5.1 to 9.4", "4.3 to 8.1"], "spread": [0.7, 0.6, 0.8]}, "at_500_C": "By r²SCAN+rVV10, on bare Si the precursor is taken up by reacting (GeH₄ → GeH₃* + H* (one of its paths)), at about 10^2 s⁻¹. On bare Si a reaction whose path wasn't found could be faster. On HfO₂ the precursor is taken up by reacting (O–H* + GeH₄ → O–GeH₃* + H₂), at about 10^-7 s⁻¹, or at about 10^-3 s⁻¹ if the product of another path (GeH₄ → GeH₃* + H*, with the H going to the face's O), which can fall back, is used up at once. Its calculated uptake is at least tenfold faster on bare Si by all 4 methods."}, "run_times": {"about": "Measured hours of all the calculations that this pair draws on, most of which other records share. A card is a GPU.", "programs": ["dft", "dft", "PET-MAD-S 1.6.0", "simple-dftd3 1.7"], "r²SCAN+rVV10": {"core_hours": 89.75}, "rev-vdW-DF2": {"core_hours": 6.86}, "optB88-vdW": {"core_hours": 8.31}, "HSE06-D3(BJ)": {"core_hours": 40.67, "card_hours": 0.01}, "ωB97M-V": {"core_hours": 97.9, "card_hours": 0.01}, "searches, and other runs": {"core_hours": 83.66, "card_hours": 0.08}}}